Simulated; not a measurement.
{"film": "amorphous Ga–Zn oxide (Ga:Zn = 2:1)", "defect": "one added H", "method": "Plane-wave PAW DFT in VASP 6.6.1, with the potentials In_d, Ga_d_GW, Zn, O and H, at 450 eV, in a periodic amorphous cell of about 72 metal atoms, made self-consistent at the one k-point (¼, ¼, ¼). Each run begins with a rough one in PBEsol, which in a charged cell gives a BRMIX warning, as it starts from neutral atoms. Every run is a single point at a structure that r²SCAN relaxed in our DFT code, in a cell that a learned potential had quenched. A defect's structure is a minimum from a search about one site. It needn't be the lowest there, nor its charge the stable one. The cell has one defect for about 100 O, and a uniform background cancels any charge. Its O are matched to the perfect film's by the least movement, which also names any vacant site, and a distance from the defect is from the nearest of that site and its H. r²SCAN and LAK are meta-GGAs, and HSE06 is a screened hybrid. A shift is a core electron's binding energy, as XPS sees it, less its element's mean in the perfect cell. An initial-state shift has no hole, and is that of the depth of r²SCAN's 1s level, for the metals too. A shift with the hole comes from the cost in total energy of taking an electron from one atom's O 1s, In 3d, Ga 2p or Zn 2p shell and out of the cell, while the valence electrons relax, without spin, and the atoms and the other core electrons are held. That cost less the 1s level's depth is set against its mean over eight O, or two atoms of that metal, drawn at random from the perfect cell, and the difference is added to the initial-state shift. A defect's cell is aligned with the perfect one on the levels of the half of the atoms that lie furthest from the defect. The atoms described are any hydroxyl's O, the nearest metal to any H on metal and, where electrons are trapped, the nearby metal or pair of metals whose spheres gain most s electrons in r²SCAN. Beside an H, those must also match the metals that hold the electrons in our DFT code. If that leaves no O or no metal, the most changed one is added, which is that within 4 Å whose 1s level the defect moves most, up or down. In, Ga and Zn count as bonded to O within 2.65, 2.35 and 2.5 Å, and to H within 2.45, 2.2 and 2.25, and H to O within 1.3.", "film's_making": "The film is modelled by 8 cubic, periodic and stoichiometric cells of 168 atoms, with no surface and no hydrogen of their own. A learned potential cooled each from a melt, at 10 K/ps from 1,900 to 700 K, at no pressure. r²SCAN relaxed the cells to zero pressure, though a cube keeps a shear stress of about 1 GPa, and aged them: it put a vacancy (neutral, and +2) or a proton at each O, or a hydride beside each metal atom, relaxed, undid that and relaxed again, and kept any form that was over 0.04 eV lower with no O–O or metal–metal bond. A wider search can still find lower ones. A sputtered or ALD film isn't made so, and its structure may differ.", "known_errors": "An initial-state shift can have the wrong sign beside a defect: in our first 450 or so defects, r²SCAN's hole added 0.4 to 1.0 eV at a hydroxyl, and took 0.3 to 1.0 eV from a metal with trapped electrons, 0.2 ± 0.1 from a hydride's metal and 0.1 ± 0.2 from an O beside a vacancy. Beside a charged defect that was alone, with no free carriers, the shifts would be roughly 0.2 eV higher for each positive charge and lower for each negative one, which can be 100% of them, and that isn't added. The few drawn atoms leave the zero of the shifts with a hole unsure by about 0.04 eV, or 8% of a shift of 0.5 eV. In five defects' cells, a cutoff of 600 eV or four k-points moved r²SCAN's shifts by at most 0.01 eV, or 2% of their mean size. Between gases, such shifts were within about 5% of those of PySCF with all electrons, though each metal had only two or three gases. No larger cell was tried, and no second code has repeated a film.", "lab_check": "Against hydroxyls' measured O 1s shifts in eight crystalline hydroxides and oxyhydroxides, r²SCAN's were 14% (0.16 eV) off on average, mostly too small, which passes our bar of 25%. LAK's and HSE06's were 12% off. In amorphous InGaZnO₄, ZnGa₂O₄ and ZnAl₂O₄, seven separations of O 1s from a metal's line, less the same in that metal's own oxide, were 92% (0.23 eV) off in r²SCAN, which misses that bar, though the sources themselves scatter by 0.1 to 0.3 eV. The shifts of metal–metal bonds in GaSe and InSe had the right sign and were 33% too small, but are too few for a test. No shift at a vacancy or a hydride was checked.", "series": "XPS shifts: added H atoms in amorphous Ga–Zn oxide (Ga:Zn = 2:1)", "cell": {"name": "cell 4, site 104", "atoms_with_no_defect": "Ga48 Zn24 O96", "side_Å": 12.8, "film's_density_g/cm³": 5.08}, "charge": "−1", "hydrogen_is": "a hydroxyl", "atoms_within_4_Å_of_the_defect_or_described_below,_by_their_numbers_in_this_cell,_xyz_in_Å": "H 168: 0.00 0.00 0.00; O 98: 0.45 0.21 -0.83; O 164: -1.90 0.88 0.12; Zn 70: -0.98 1.37 -1.57; Ga 18: 1.97 -0.89 -1.20; O 129: 1.42 -2.39 -0.23; Ga 17: -1.96 1.82 1.64; O 124: -0.66 -1.84 2.50; O 104: 1.66 2.53 0.95; O 107: 3.20 0.03 -0.07; Zn 48: 0.98 -2.80 1.58; Ga 10: -0.16 -0.24 3.38; O 102: -0.13 3.13 -1.34; Zn 49: -3.43 -0.08 -0.44; O 140: -0.95 1.33 3.06; Ga 47: 2.98 1.84 -0.13; O 116: -2.69 -0.90 -2.09; O 137: 1.68 -0.05 3.31; Ga 34: 0.42 3.74 0.33; Zn 61: 2.05 1.81 2.80; O 154: -1.25 3.52 1.26; Ga 4: 1.90 0.00 -3.56", "about_this_form": ["Its H is bonded as at charge +1, and metals nearby trap the two further electrons. Except in Ga-rich films with no In, such forms nearly always lie over their site's form at +1 in HSE06, even with the Fermi level at the conduction edge."], "atoms": [{"line": "O 1s of atom 98", "is": "a hydroxyl's O", "neighbours_(and_how_many_O_each_metal_has)": "Ga at 1.91 Å (3 O), Zn at 1.98 Å (4 O); H at 0.966 Å", "from_the_defect_Å": 0.97, "in_the_perfect_film": "Ga at 1.78 Å (4 O), Ga at 1.81 Å (4 O)", "moved_from_there_Å": 1.73, "initial-state_shift_in_r²SCAN_eV": -0.35, "of_which_the_change_from_the_perfect_film_eV": 0.29, "shift_with_the_hole_eV": {"r²SCAN": 0.33, "LAK": 0.43, "HSE06": 0.3}}, {"line": "Ga 2p of atom 4", "is": "a metal with a share of the trapped electrons", "neighbours": "O at 1.90, 1.92 and 1.97 Å; nearest metal Ga at 2.52 Å", "from_the_defect_Å": 4.04, "in_the_perfect_film": "O at 1.78, 1.86, 1.86 and 1.88 Å; nearest metal Zn at 2.82 Å", "moved_from_there_Å": 0.3, "s_electrons_gained_in_r²SCAN": 0.12, "initial-state_shift_in_r²SCAN_eV": -0.1, "of_which_the_change_from_the_perfect_film_eV": 0.16, "shift_with_the_hole_eV": {"r²SCAN": -0.48, "LAK": -0.47, "HSE06": -0.53}}, {"line": "Ga 2p of atom 18", "is": "a metal with a share of the trapped electrons", "neighbours": "O at 1.87, 1.91 and 1.91 Å; nearest metal Ga at 2.52 Å", "from_the_defect_Å": 2.47, "in_the_perfect_film": "O at 1.81, 1.82, 1.85 and 1.96 Å; nearest metal Zn at 3.05 Å", "moved_from_there_Å": 0.62, "s_electrons_gained_in_r²SCAN": 0.06, "initial-state_shift_in_r²SCAN_eV": -0.27, "of_which_the_change_from_the_perfect_film_eV": -0.05, "shift_with_the_hole_eV": {"r²SCAN": -0.63, "LAK": -0.64, "HSE06": -0.69}}], "other_atoms_within_4_Å": {"columns": "the atom (and its neighbours), its distance from the defect in Å, its initial-state shift in r²SCAN, and the change in that from the perfect film, in eV", "rows": ["O 164 (GaZn2) 2.10 -0.69 -0.45", "Zn 70 (4 O, was 3 O) 2.30 -0.48 -0.82", "O 129 (GaZn2) 2.79 -0.36 -0.19", "Ga 17 (4 O) 3.14 -0.24 -0.18", "O 124 (GaZn3) 3.17 0.48 0.00", "O 104 (Ga2Zn) 3.17 -0.32 -0.07", "O 107 (Ga2Zn) 3.20 -0.37 -0.34", "Zn 48 (4 O) 3.36 0.20 0.16", "Ga 10 (4 O) 3.39 -0.09 -0.02", "O 102 (Ga2Zn) 3.41 -0.44 -0.27", "Zn 49 (4 O) 3.46 -0.08 -0.16", "O 140 (Ga2) 3.47 -0.47 -0.16", "Ga 47 (4 O) 3.51 -0.49 -0.13", "O 116 (Ga2Zn) 3.52 0.10 -0.05", "O 137 (Ga2Zn) 3.71 0.18 0.00", "Ga 34 (5 O) 3.78 0.01 -0.03", "Zn 61 (4 O) 3.92 -0.80 0.07", "O 154 (Ga3) 3.94 0.42 0.00"]}, "initial-state_shifts_in_r²SCAN_of_the_cell's_95_O_other_than_a_hydroxyl's": {"mean_change_from_the_perfect_film_of_the_10_within_4_Å_eV": -0.15, "greatest_eV": {"here": 0.95, "at_the_same_sites_in_the_perfect_film": 1.01}, "number_over_+0.8_eV": {"here": 1, "at_the_same_sites_in_the_perfect_film": 1}}, "rough_addition_to_the_shifts_beside_the_defect_if_it_were_alone,_with_no_background_or_free_carriers,_as_a_point_charge_in_the_film's_calculated_static_permittivity_eV": -0.26, "mean_seconds_for_one_hole_on_16_vCPUs,_with_the_last_two_starting_from_r²SCAN's_orbitals": {"the start in PBEsol": 245, "r²SCAN": 271, "LAK": 290, "HSE06": 2597}, "run_times": ["r²SCAN ground state, with core levels and field gradients, in VASP, 2 runs (168 to 169 atoms): 353 to 762 s each on 16 vCPUs (AMD EPYC, Intel Xeon).", "single points with a core hole in r²SCAN, then LAK, then HSE06, in VASP, 3 runs (169 atoms): 3,135 to 3,659 s each on 16 vCPUs (AMD EPYC, Intel Xeon).", "LAK ground state, with core levels and field gradients, in VASP (169 atoms): 640 s on 16 vCPUs (AMD EPYC).", "HSE06 ground state, with core levels and field gradients, in VASP (169 atoms): 2,278 s on 16 vCPUs (Intel Xeon)."]}